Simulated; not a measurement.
{"formula": "K2Sb4O11", "space_group": "C2/m", "property": "effective masses", "method": {"name": "r²SCAN without spin–orbit coupling or phonons, as the bare bands' conductivity masses, averaged over each edge's carriers at 300 K", "program": "The DFT code and BoltzTraP2 26.3.1", "known_error": "We have no test on bands as narrow as its holes', whose masses depend strongly on the functional, and whose real carriers often hop as small polarons, while in our tests the electrons' masses of 12 semiconductors were 8% off HSE06's."}, "notes": ["A carrier's mass is the harmonic mean over directions.", "The distance to the next band is the least at one k-point, among the states within 0.1 eV of the edge.", "Coordinates of k are in the reciprocal axes of the conventional cell.", "The remaining notes are on the crystal's structure and ground state.", "The gap in r²SCAN is typically 20 to 30% too narrow, by our tests."], "caution": "Some of these results are doubtful; see the notes after them.", "structure": {"cell": {"a": 19.522, "b": 7.572, "c": 7.194, "beta": 94.77}, "sites": [["K", "4i", 0.0132, 0, 0.2623], ["K", "4i", 0.2424, 0, 0.0042], ["Sb", "4i", 0.4244, 0, 0.3842], ["Sb", "4i", 0.4282, 0, 0.9033], ["Sb", "8j", 0.1746, 0.2424, 0.4343], ["O", "4g", 0, 0.3282, 0], ["O", "4i", 0.1615, 0, 0.3534], ["O", "4i", 0.3331, 0, 0.4922], ["O", "4i", 0.3821, 0, 0.1346], ["O", "4i", 0.4765, 0, 0.6557], ["O", "8j", 0.0877, 0.2446, 0.5671], ["O", "8j", 0.1297, 0.3037, 0.1878], ["O", "8j", 0.2355, 0.2116, 0.6674]], "relaxed_in": "r²SCAN", "starting_structure": "a calculated one from the Materials Project"}, "values": {"electron_mass_mₑ": 0.41, "electron_masses_by_direction_mₑ": {"at 16° from [101]": 0.37, "along b": 0.39, "at 32° from c": 0.47}, "electron_density_of_states_mass_mₑ": 0.4, "effective_density_of_conduction_states_at_300_K_per_cm3": 6.4e+18, "conduction_bottom_at": "Γ", "distance_to_the_next_conduction_band_eV": 1.55, "hole_mass_mₑ": 11, "hole_masses_by_direction_mₑ": {"along b": 6.7, "at 29° from the normal to the ab plane": 11, "at 9° from [10−1]": 38}, "hole_density_of_states_mass_mₑ": 14, "effective_density_of_valence_states_at_300_K_per_cm3": 1.3e+21, "valence_top_at": "near k = (1, 0.3, −0.5)", "distance_to_the_next_valence_band_eV": 0.0}, "ground_state": {"method": "r²SCAN", "program": "dft", "energy_above_hull_meV_per_atom": 0, "magnetic_order": "none"}, "notes_on_the_results": {"notes": ["HSE06 puts the valence top at zone-boundary point k = (1, 0, −0.5), so the holes' masses may differ from these."]}, "run_times": {"this_property": ["r²SCAN single point with band energies, 5 runs (34 atoms, 24 k-points): from 19 s (bands at 36 k-points) to 90 s (bands at 320 k-points) on 16 vCPUs (AMD EPYC), summing to 5.0 min.", "r²SCAN single point with band energies (34 atoms, 24 k-points, bands at 1 k-point): 20 s on 4 vCPUs (AMD EPYC).", "BoltzTraP2, band interpolation and Boltzmann transport (34 atoms, 13 bands, 484 irreducible k-points): 5 s on 4 vCPUs (AMD EPYC).", "Together these used 81 vCPU-minutes."]}}